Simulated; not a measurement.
{"material": "La₀.₅Y₀.₅ScO₃/Sr₀.₅Pb₀.₅TiO₃ on Sr₀.₅Pb₀.₅TiO₃(001)", "family": "junctions of perovskite oxides", "design": {"substrate": "Sr0.5Pb0.5TiO3", "face": "001", "first": "La0.5Y0.5ScO3", "second": "Sr0.5Pb0.5TiO3"}, "junction": "La₀.₅Y₀.₅ScO₃/Sr₀.₅Pb₀.₅TiO₃ on Sr₀.₅Pb₀.₅TiO₃(001)", "structure": "perovskite", "substrate": "Sr₀.₅Pb₀.₅TiO₃", "face": "(001)", "method": {"program": "dft", "version": "0.2.0 for most permittivities and relaxations of superlattices", "settings": "PAW at 520 eV. Each layer is relaxed in r²SCAN as a strained bulk crystal. Its band edges are those of a dielectric-dependent hybrid, which is PBE0 with its share of exact exchange set once to the inverse of the layer's electronic permittivity in r²SCAN. r²SCAN adds the shifts from a finer k-mesh and from spin–orbit coupling. The potentials at the atoms of an r²SCAN superlattice line up the two layers, whose middles are held while the interfaces relax, and the barriers are the mean of its two interfaces'."}, "check_against_measurements": {"summary": "The barrier for holes was compared with five measured junctions (Schafranek et al., 2011; Treske et al., 2015; Baniecki et al., 2017; Kim et al., 2019; Hoffmann et al., 2026), which are too few for a verdict. Two of the five are photoemission values that their authors think 0.3 and 0.4 eV too small, and two more junctions were left out since laboratories disagree. Its mean error was 0.58 eV in a value, more than the measured values' mean size of 0.34 eV, and 0.43 eV in a change between two junctions, which beats predicting no change (0.73 eV) only through one of the five. Two barriers calculated as 1.1 eV were measured as 0.16 and 0.30 eV, and one calculated as −0.54 eV as 0.15 eV. HSE06, which hadn't been chosen beforehand, did better on the same five, with 0.37 eV in a value and 0.16 eV in a change. The barrier for electrons did worse than predicting no change, with a mean error of 1.2 eV on six junctions, whose values were derived from valence offsets and gaps, or from tunnelling fits that their authors call underestimates (Kim et al., 2017 and 2019; Cho et al., 2021). Alloys and the gaps are unchecked.", "properties": {"barrier for holes": {"bar": "missed, with too few cases, an error in a change of 0.43 eV, against a bar of 0.35 and 0.73 for predicting no change, and an error in a value of 0.58 eV, against a bar of 0.17", "least_change_taken_as_resolved": "0.75 eV"}}, "failed": {"barrier for electrons": "an error in a change of 0.83 eV, against a bar of 0.13 and 0.27 for predicting no change"}}, "warnings": "An alloy is one small ordered cell, the interfaces are undoped, and the atoms don't vibrate. Whether a layer could be grown, or would relax its strain, separate or take another structure, is untested. Each bulk layer keeps a centre of inversion, so a ferroelectric is calculated unpolarised. The superlattice's free planes can polarise. In five junctions with a titanate, barring their moves in the plane changed the r²SCAN line-up by up to 0.05 eV. Relaxed in the DFT code's r²SCAN, eleven alloys' lattice constants lay from 0.1% below to 0.8% above the interpolated ones, so an alloy's strains can be out by that much. Two B cations in equal amounts are in rock-salt order, whose gap may be far from a random alloy's. The layers share an AO plane at one interface and a BO₂ plane at the other, and the barriers are the mean of the two. Those planes leave no charge even where the cations' valences differ, so any electron gas is left out.", "definitions": "The barrier for electrons is the second layer's conduction edge less the first's, and that for holes is the first's valence edge less the second's. Of the four methods, the last is the result, and the only one that the check against measurements speaks of. The substrate only sets the lattice in the plane. Strain is positive under tension, against a lattice that in an alloy is interpolated linearly between calculated ones.", "barriers_from_the_first_layer_into_the_second_eV": {"r²SCAN": {"electrons": -2.382, "holes": -0.405}, "HSE06": {"electrons": -2.564, "holes": -0.714}, "dielectric-dependent hybrid": {"electrons": -2.782, "holes": -0.989}, "that hybrid with spin–orbit coupling": {"electrons": -2.811, "holes": -0.992}}, "calculated_alignment": "straddling (type I)", "layers": [{"material": "La₀.₅Y₀.₅ScO₃", "is_an_ordered_model_of_an_alloy": true, "strains_along_the_cell_vectors_in_the_plane_percent": [-1.93, -1.93], "principal_strains_in_the_plane_percent": [-1.93, -1.93], "strain_along_the_growth_percent": 2.09, "mean_bonds_A": {"Sc–O": 2.089}, "mean_B_O_B_angles_degrees": {"in the plane": 143.9, "across the plane": 144.7}, "electronic_permittivity_r2scan": 4.5, "share_of_exact_exchange": 0.222, "orbitals_of_the_edges_r2scan": {"valence": {"O 2p": 0.953, "La 5p": 0.012, "La 5d": 0.013, "Y 4d": 0.014}, "conduction": {"O 2p": 0.04, "Sc 3d": 0.683, "La 5d": 0.112, "La 4f": 0.145, "Y 4d": 0.018}}, "gap_eV": {"r²SCAN": 4.602, "HSE06": 5.902, "dielectric-dependent hybrid": 6.366, "that hybrid with spin–orbit coupling": 6.364}, "structure_before_relaxing_A": {"symbols": ["O", "O", "O", "O", "O", "O", "O", "O", "O", "O", "O", "O", "Sc", "Sc", "Sc", "Sc", "La", "Y", "La", "Y"], "cell": [[5.544, 0.0, 0.0], [0.0, 5.544, 0.0], [0.0, 0.0, 8.088946]], "positions": [[1.2474, 1.5246, -0.202212], [4.0194, 1.2474, 0.202212], [1.5246, 4.2966, -0.202212], [4.2966, 4.0194, 0.202212], [0.277216, 0.0, 2.022236], [2.494784, 2.772, 2.022236], [1.2474, 1.5246, 4.246685], [4.0194, 1.2474, 3.842261], [1.5246, 4.2966, 4.246685], [4.2966, 4.0194, 3.842261], [-0.277216, 0.0, 6.066709], [3.049216, 2.772, 6.066709], [0.0, 0.0, 0.0], [2.772, 2.772, 0.0], [0.0, 0.0, 4.044473], [2.772, 2.772, 4.044473], [2.772, 0.0, 2.022236], [0.0, 2.772, 2.022236], [2.772, 0.0, 6.066709], [0.0, 2.772, 6.066709]]}, "structure_after_relaxing_A": {"symbols": ["O", "O", "O", "O", "O", "O", "O", "O", "O", "O", "O", "O", "Sc", "Sc", "Sc", "Sc", "La", "Y", "La", "Y"], "cell": [[5.544, 0.0, 0.0], [0.0, 5.544, 0.0], [0.0, 0.0, 8.161772]], "positions": [[1.085464, 1.691781, 7.620799], [3.888422, 1.119459, 0.447495], [1.655578, 4.424541, 7.714278], [4.458536, 3.852219, 0.540973], [0.525828, 0.290947, 2.040443], [2.084999, 2.906563, 2.040443], [1.085464, 1.691781, 4.621859], [3.888422, 1.119459, 3.633391], [1.655578, 4.424541, 4.528381], [4.458536, 3.852219, 3.539913], [5.018172, -0.290947, 6.121329], [3.459001, 2.637437, 6.121329], [0.0, 0.0, 0.0], [2.772, 2.772, 0.0], [0.0, 0.0, 4.080886], [2.772, 2.772, 4.080886], [2.830134, -0.248536, 2.040443], [-0.106353, 2.494839, 2.040443], [2.713866, 0.248536, 6.121329], [0.106353, 3.049161, 6.121329]]}}, {"material": "Sr₀.₅Pb₀.₅TiO₃", "is_an_ordered_model_of_an_alloy": true, "strains_along_the_cell_vectors_in_the_plane_percent": [0.0, 0.0], "principal_strains_in_the_plane_percent": [0.0, 0.0], "strain_along_the_growth_percent": 0.0, "mean_bonds_A": {"Ti–O": 1.962}, "mean_B_O_B_angles_degrees": {"in the plane": 175.0, "across the plane": 173.2}, "electronic_permittivity_r2scan": 6.53, "share_of_exact_exchange": 0.153, "orbitals_of_the_edges_r2scan": {"valence": {"O 2p": 0.737, "Pb 6s": 0.262}, "conduction": {"Ti 3d": 0.999}}, "gap_eV": {"r²SCAN": 1.815, "HSE06": 2.624, "dielectric-dependent hybrid": 2.596, "that hybrid with spin–orbit coupling": 2.56}, "structure_before_relaxing_A": {"symbols": ["O", "O", "O", "O", "O", "O", "O", "O", "O", "O", "O", "O", "Ti", "Ti", "Ti", "Ti", "Sr", "Pb", "Sr", "Pb"], "cell": [[5.544, 0.0, 0.0], [0.0, 5.544, 0.0], [0.0, 0.0, 7.84]], "positions": [[1.2474, 1.5246, -0.19601], [4.0194, 1.2474, 0.19601], [1.5246, 4.2966, -0.19601], [4.2966, 4.0194, 0.19601], [0.277186, 0.0, 1.96], [2.494814, 2.772, 1.96], [1.2474, 1.5246, 4.11601], [4.0194, 1.2474, 3.72399], [1.5246, 4.2966, 4.11601], [4.2966, 4.0194, 3.72399], [-0.277186, 0.0, 5.88], [3.049186, 2.772, 5.88], [0.0, 0.0, 0.0], [2.772, 2.772, 0.0], [0.0, 0.0, 3.92], [2.772, 2.772, 3.92], [2.772, 0.0, 1.96], [0.0, 2.772, 1.96], [2.772, 0.0, 5.88], [0.0, 2.772, 5.88]]}, "structure_after_relaxing_A": {"symbols": ["O", "O", "O", "O", "O", "O", "O", "O", "O", "O", "O", "O", "Ti", "Ti", "Ti", "Ti", "Sr", "Pb", "Sr", "Pb"], "cell": [[5.544, 0.0, 0.0], [0.0, 5.544, 0.0], [0.0, 0.0, 7.840378]], "positions": [[1.400156, 1.372017, 7.755066], [4.14113, 1.369316, 0.080047], [1.40287, 4.174684, 7.760331], [4.143844, 4.171983, 0.085312], [0.116346, 0.003936, 1.960094], [2.656643, 2.768425, 1.960094], [1.400156, 1.372017, 4.005501], [4.14113, 1.369316, 3.840142], [1.40287, 4.174684, 4.000236], [4.143844, 4.171983, 3.834877], [5.427654, -0.003936, 5.880283], [2.887357, 2.775575, 5.880283], [-0.0, -0.0, -0.0], [2.772, 2.772, -0.0], [-0.0, -0.0, 3.920189], [2.772, 2.772, 3.920189], [2.771118, -7.6e-05, 1.960094], [-0.005456, 2.771498, 1.960094], [2.772882, 7.6e-05, 5.880283], [0.005456, 2.772502, 5.880283]]}}], "superlattice": {"thicknesses_A": {"La₀.₅Y₀.₅ScO₃": 22.4, "Sr₀.₅Pb₀.₅TiO₃": 25.5}, "atoms_held": [1, 3, 6, 8, 11, 14, 17, 20, 23, 26, 29, 31, 34, 36, 39, 42, 45, 48, 51, 53, 56, 59, 63, 66, 70, 73, 76, 79, 82, 85, 89, 92, 95, 98, 102, 105, 108, 111, 115, 118], "structure_before_relaxing_A": {"symbols": ["O", "O", "O", "O", "O", "O", "O", "O", "O", "O", "O", "O", "O", "O", "O", "O", "O", "O", "O", "O", "O", "O", "O", "O", "O", "O", "O", "O", "O", "O", "O", "O", "O", "Sc", "Sc", "Sc", "Sc", "Sc", "Sc", "Sc", "Sc", "Sc", "Sc", "Sc", "La", "La", "La", "Y", "Y", "Y", "La", "La", "Y", "Y", "Y", "O", "O", "O", "O", "O", "O", "O", "O", "O", "O", "O", "O", "O", "O", "O", "O", "O", "O", "O", "O", "O", "O", "O", "O", "O", "O", "O", "O", "O", "O", "O", "O", "O", "O", "O", "O", "O", "O", "O", "Ti", "Ti", "Ti", "Ti", "Ti", "Ti", "Ti", "Ti", "Ti", "Ti", "Ti", "Ti", "Ti", "Sr", "Sr", "Sr", "Pb", "Pb", "Pb", "Sr", "Sr", "Sr", "Sr", "Pb", "Pb", "Pb"], "cell": [[5.544, 0.0, 0.0], [0.0, 5.544, 0.0], [0.0, 0.0, 47.926102]], "positions": [[1.085464, 1.691781, 47.385128], [1.085464, 1.691781, 7.620799], [1.085464, 1.691781, 15.782571], [3.888422, 1.119459, 8.609267], [3.888422, 1.119459, 16.771039], [1.655578, 4.424541, 47.478607], [1.655578, 4.424541, 7.714278], [1.655578, 4.424541, 15.87605], [4.458536, 3.852219, 8.702745], [4.458536, 3.852219, 16.864517], [0.525828, 0.290947, 2.040443], [0.525828, 0.290947, 10.202215], [0.525828, 0.290947, 18.363987], [2.084999, 2.906563, 2.040443], [2.084999, 2.906563, 10.202215], [2.084999, 2.906563, 18.363987], [1.085464, 1.691781, 4.621859], [1.085464, 1.691781, 12.783631], [1.085464, 1.691781, 20.945403], [3.888422, 1.119459, 3.633391], [3.888422, 1.119459, 11.795163], [3.888422, 1.119459, 19.956935], [1.655578, 4.424541, 4.528381], [1.655578, 4.424541, 12.690153], [1.655578, 4.424541, 20.851925], [4.458536, 3.852219, 3.539913], [4.458536, 3.852219, 11.701685], [4.458536, 3.852219, 19.863457], [5.018172, 5.253053, 6.121329], [5.018172, 5.253053, 14.283101], [3.459001, 2.637437, 6.121329], [3.459001, 2.637437, 14.283101], [3.459001, 2.637437, 22.444873], [0.0, 0.0, -0.0], [0.0, 0.0, 8.161772], [0.0, 0.0, 16.323544], [2.772, 2.772, 8.161772], [2.772, 2.772, 16.323544], [0.0, 0.0, 4.080886], [0.0, 0.0, 12.242658], [0.0, 0.0, 20.40443], [2.772, 2.772, 4.080886], [2.772, 2.772, 12.242658], [2.772, 2.772, 20.40443], [2.830134, 5.295464, 2.040443], [2.830134, 5.295464, 10.202215], [2.830134, 5.295464, 18.363987], [5.437647, 2.494839, 2.040443], [5.437647, 2.494839, 10.202215], [5.437647, 2.494839, 18.363987], [2.713866, 0.248536, 6.121329], [2.713866, 0.248536, 14.283101], [0.106353, 3.049161, 6.121329], [0.106353, 3.049161, 14.283101], [0.106353, 3.049161, 22.444873], [1.400156, 1.372017, 24.319656], [1.400156, 1.372017, 32.160034], [1.400156, 1.372017, 40.000412], [4.14113, 1.369316, 24.485015], [4.14113, 1.369316, 32.325393], [4.14113, 1.369316, 40.165771], [4.14113, 1.369316, 0.080047], [1.40287, 4.174684, 24.324921], [1.40287, 4.174684, 32.165299], [1.40287, 4.174684, 40.005677], [4.143844, 4.171983, 24.49028], [4.143844, 4.171983, 32.330658], [4.143844, 4.171983, 40.171036], [4.143844, 4.171983, 0.085312], [0.116346, 0.003936, 26.365062], [0.116346, 0.003936, 34.20544], [0.116346, 0.003936, 42.045818], [2.656643, 2.768425, 26.365062], [2.656643, 2.768425, 34.20544], [2.656643, 2.768425, 42.045818], [1.400156, 1.372017, 28.410469], [1.400156, 1.372017, 36.250847], [1.400156, 1.372017, 44.091225], [4.14113, 1.369316, 28.24511], [4.14113, 1.369316, 36.085488], [4.14113, 1.369316, 43.925866], [1.40287, 4.174684, 28.405204], [1.40287, 4.174684, 36.245582], [1.40287, 4.174684, 44.08596], [4.143844, 4.171983, 28.239845], [4.143844, 4.171983, 36.080223], [4.143844, 4.171983, 43.920601], [5.427654, 5.540064, 22.444873], [5.427654, 5.540064, 30.285251], [5.427654, 5.540064, 38.125629], [5.427654, 5.540064, 45.966007], [2.887357, 2.775575, 30.285251], [2.887357, 2.775575, 38.125629], [2.887357, 2.775575, 45.966007], [-0.0, -0.0, 24.404968], [-0.0, -0.0, 32.245346], [-0.0, -0.0, 40.085724], [2.772, 2.772, 24.404968], [2.772, 2.772, 32.245346], [2.772, 2.772, 40.085724], [2.772, 2.772, 0.0], [-0.0, -0.0, 28.325157], [-0.0, -0.0, 36.165535], [-0.0, -0.0, 44.005913], [2.772, 2.772, 28.325157], [2.772, 2.772, 36.165535], [2.772, 2.772, 44.005913], [2.771118, 5.543924, 26.365062], [2.771118, 5.543924, 34.20544], [2.771118, 5.543924, 42.045818], [5.538544, 2.771498, 26.365062], [5.538544, 2.771498, 34.20544], [5.538544, 2.771498, 42.045818], [2.772882, 7.6e-05, 22.444873], [2.772882, 7.6e-05, 30.285251], [2.772882, 7.6e-05, 38.125629], [2.772882, 7.6e-05, 45.966007], [0.005456, 2.772502, 30.285251], [0.005456, 2.772502, 38.125629], [0.005456, 2.772502, 45.966007]]}, "structure_after_relaxing_A": {"symbols": ["O", "O", "O", "O", "O", "O", "O", "O", "O", "O", "O", "O", "O", "O", "O", "O", "O", "O", "O", "O", "O", "O", "O", "O", "O", "O", "O", "O", "O", "O", "O", "O", "O", "Sc", "Sc", "Sc", "Sc", "Sc", "Sc", "Sc", "Sc", "Sc", "Sc", "Sc", "La", "La", "La", "Y", "Y", "Y", "La", "La", "Y", "Y", "Y", "O", "O", "O", "O", "O", "O", "O", "O", "O", "O", "O", "O", "O", "O", "O", "O", "O", "O", "O", "O", "O", "O", "O", "O", "O", "O", "O", "O", "O", "O", "O", "O", "O", "O", "O", "O", "O", "O", "O", "Ti", "Ti", "Ti", "Ti", "Ti", "Ti", "Ti", "Ti", "Ti", "Ti", "Ti", "Ti", "Ti", "Sr", "Sr", "Sr", "Pb", "Pb", "Pb", "Sr", "Sr", "Sr", "Sr", "Pb", "Pb", "Pb"], "cell": [[5.544, 0.0, 0.0], [0.0, 5.544, 0.0], [0.0, 0.0, 47.926102]], "positions": [[1.188004, 1.67236, 47.813392], [1.085464, 1.691781, 7.620799], [1.08876, 1.684562, 15.769661], [3.888422, 1.119459, 8.609267], [3.878647, 1.125576, 16.783642], [1.762005, 4.409092, 47.812154], [1.655578, 4.424541, 7.714278], [1.642124, 4.423936, 15.876592], [4.458536, 3.852219, 8.702745], [4.439955, 3.865384, 16.908694], [0.469255, 0.241189, 2.083197], [0.525828, 0.290947, 10.202215], [0.50919, 0.307298, 18.378741], [2.165686, 2.856271, 2.045002], [2.084999, 2.906563, 10.202215], [2.059858, 2.909001, 18.368287], [1.095636, 1.688317, 4.615183], [1.085464, 1.691781, 12.783631], [1.003272, 1.736234, 20.936178], [3.889675, 1.10596, 3.659502], [3.888422, 1.119459, 11.795163], [3.865421, 1.149272, 19.963235], [1.675764, 4.425828, 4.511294], [1.655578, 4.424541, 12.690153], [1.56342, 4.387793, 20.841137], [4.482132, 3.829562, 3.538014], [4.458536, 3.852219, 11.701685], [4.406712, 3.877465, 19.949345], [5.020033, 5.242257, 6.128468], [5.018172, 5.253053, 14.283101], [3.465659, 2.635889, 6.127153], [3.459001, 2.637437, 14.283101], [3.337186, 2.734182, 22.480301], [0.026637, -0.084515, 0.065688], [0.0, 0.0, 8.161772], [-0.007691, 0.010053, 16.333277], [2.772, 2.772, 8.161772], [2.759527, 2.775448, 16.33362], [-0.00679, -0.013821, 4.102277], [0.0, 0.0, 12.242658], [-0.003941, 0.029088, 20.401723], [2.802592, 2.771704, 4.097267], [2.772, 2.772, 12.242658], [2.695751, 2.770941, 20.402572], [2.813416, 5.319509, 2.042331], [2.830134, 5.295464, 10.202215], [2.818353, 5.305621, 18.38324], [5.458212, 2.467371, 2.017571], [5.437647, 2.494839, 10.202215], [5.400619, 2.515649, 18.428903], [2.713662, 0.24734, 6.122907], [2.713866, 0.248536, 14.283101], [0.113679, 3.039932, 6.119756], [0.106353, 3.049161, 14.283101], [0.079936, 3.099729, 22.418452], [1.146959, 1.566964, 24.021742], [1.400156, 1.372017, 32.160034], [1.361448, 1.44916, 39.989213], [3.958994, 1.193735, 24.568949], [4.14113, 1.369316, 32.325393], [4.109692, 1.393125, 40.175418], [3.93872, 1.250834, 0.429385], [1.501504, 4.223755, 24.105744], [1.40287, 4.174684, 32.165299], [1.426523, 4.249631, 39.998171], [4.278707, 4.006633, 24.605282], [4.143844, 4.171983, 32.330658], [4.149247, 4.202169, 40.169281], [4.358056, 3.864791, 0.535519], [0.221657, -0.06009, 26.326435], [0.116346, 0.003936, 34.20544], [0.132682, 0.105074, 42.041802], [2.573349, 2.747927, 26.33731], [2.656643, 2.768425, 34.20544], [2.618235, 2.8064, 42.048711], [1.445835, 1.290783, 28.428539], [1.400156, 1.372017, 36.250847], [1.384163, 1.446608, 44.127171], [4.163792, 1.337304, 28.218973], [4.14113, 1.369316, 36.085488], [4.128663, 1.439906, 43.863657], [1.377221, 4.097792, 28.4196], [1.40287, 4.174684, 36.245582], [1.401588, 4.242058, 44.117111], [4.127768, 4.147883, 28.18531], [4.143844, 4.171983, 36.080223], [4.101638, 4.243388, 43.901291], [5.146262, 5.338351, 22.507422], [5.418738, 5.474058, 30.273697], [5.427654, 5.540064, 38.125629], [5.314382, 5.664309, 45.925165], [2.905411, 2.772577, 30.278332], [2.887357, 2.775575, 38.125629], [2.988488, 2.742252, 46.01873], [-0.073701, 0.162749, 24.343214], [0.0, 0.0, 32.245346], [0.001166, -0.085336, 40.084642], [2.841831, 2.888189, 24.33365], [2.772, 2.772, 32.245346], [2.769933, 2.713874, 40.090293], [2.696094, 2.747391, 0.066507], [0.024627, 0.09823, 28.307035], [0.0, 0.0, 36.165535], [-0.02084, -0.101215, 44.018099], [2.783035, 2.83002, 28.297062], [2.772, 2.772, 36.165535], [2.776134, 2.724782, 44.008729], [2.776736, 5.569574, 26.410376], [2.771118, 5.543924, 34.20544], [2.761914, 5.489182, 42.031567], [5.590635, 2.929884, 26.381875], [5.538544, 2.771498, 34.20544], [5.551408, 2.599258, 42.035218], [2.707768, 0.213459, 22.431761], [2.784896, 0.029537, 30.294901], [2.772882, 7.6e-05, 38.125629], [2.759687, 0.018497, 45.894843], [0.009778, 2.876267, 30.292577], [0.005456, 2.772502, 38.125629], [-0.018246, 2.624549, 45.940473]]}}, "run_times": ["r²SCAN relaxation of a strained layer in the DFT code, 4 runs (20 atoms): 95 to 118 s each on 16 vCPUs (Intel Xeon).", "r²SCAN bands and permittivity of a strained layer in the DFT code, 2 runs (20 atoms): 62 to 122 s each on 16 vCPUs (AMD EPYC, Intel Xeon).", "r²SCAN, HSE06, dielectric-dependent hybrid and spin–orbit levels of a strained layer in the DFT code, 2 runs (20 atoms): 123 to 157 s each on 16 vCPUs (AMD EPYC).", "r²SCAN relaxation of the superlattice (120 atoms): 303 s on 16 vCPUs (AMD EPYC)."]}